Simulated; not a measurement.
{"formula": "Zn3GaAl", "space_group": "P6_3mc", "property": "Bader charges", "method": {"name": "r²SCAN, with Bader's analysis of the density", "program": "our DFT code", "known_error": "In our tests on over 100 crystals, our DFT code's and VASP's mean charges of an element differed by 0.01 e in the median, and by about 0.3 e at most, in perchlorates, where our DFT code's match a calculation with all the electrons."}, "notes": ["Sites are numbered by element in the order of the structure's list, and are given only where an element's atoms differ by 0.05 e or more.", "A Bader charge is not an oxidation state: in a salt it's usually smaller, and in an alloy it also counts how the atoms share the space.", "Our own script averages the atoms' charges, and gives any maximum of the density on a bond between two like atoms of a non-metal or metalloid to those atoms.", "Electrons between the atoms, as in an electride, count as an atom's unless the density has a maximum there."], "structure": {"cell": {"a": 2.822, "c": 22.203}, "sites": [["Zn", "2a", 0, 0, 0], ["Zn", "2b", "1/3", "2/3", 0.0961], ["Zn", "2b", "1/3", "2/3", 0.8007], ["Ga", "2a", 0, 0, 0.1981], ["Al", "2b", "1/3", "2/3", 0.4]], "relaxed_in": "r²SCAN", "starting_structure": "a calculated one from the Alexandria database"}, "values": {"mean_charges_e": {"Zn": -0.12, "Ga": -0.07, "Al": 0.43}, "charges_of_unlike_sites_e": {"Zn1": -0.2, "Zn2": 0.02, "Zn3": -0.18}, "mean_basin_volumes_Å3": {"Zn": 15.4, "Ga": 16.5, "Al": 13.9}}, "ground_state": {"method": "r²SCAN", "program": "our DFT code", "energy_above_hull_meV_per_atom": 61, "magnetic_order": "none"}, "run_times": {"this_property": ["Our DFT code, r²SCAN single point with Bader charges (10 atoms, 972 k-points): 26 s on 4 vCPUs (AMD EPYC)."]}}